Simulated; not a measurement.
{"formula": "C8H8INO", "space_group": "P2_1/c", "property": "electric field gradients and quadrupole couplings", "method": {"name": "r²SCAN+rVV10", "program": "dft", "known_error": "In our tests on 74 crystals, 83 quadrupole couplings of various elements lay typically 10% from the measured ones, and within 25% four times in five, though small ones can be far off."}, "notes": ["The gradients are for atoms at rest. Vzz is the tensor's principal value of largest size. A coupling is the size of eQVzz/h, for the isotope's tabulated quadrupole moment Q (Stone, IAEA, INDC(NDS)-0833, 2021). A site's number counts its element's sites in the structure's order.", "Spin–orbit coupling is left out, which can move the gradients at and beside I. In our tests it moved some heavy elements' by next to nothing, and Bi's in Bi₂Se₃ by over half.", "Our tests had no ²H, and no ¹⁴N in a molecule. Where water or a CH₃, NH₃ or NH₄ group turns, a measured coupling is an average, and can be far smaller.", "The remaining notes are on the crystal's structure and ground state.", "In a crystal of molecules, the gap in r²SCAN+rVV10 was typically 35 to 45% narrower than by G₀W₀ in our tests."], "structure": {"cell": {"a": 9.236, "b": 10.335, "c": 9.293, "beta": 108.16}, "sites": [["C", "4e", 0.0477, 0.2102, 0.4906], ["C", "4e", 0.1363, 0.6088, 0.5456], ["C", "4e", 0.1627, 0.1359, 0.613], ["C", "4e", 0.1663, 0.5867, 0.7004], ["C", "4e", 0.2203, 0.5421, 0.4672], ["C", "4e", 0.2814, 0.5017, 0.7757], ["C", "4e", 0.3341, 0.0439, 0.042], ["C", "4e", 0.3656, 0.0621, 0.1972], ["H", "4e", -0.0033, 0.6828, 0.3455], ["H", "4e", 0.1014, 0.6359, 0.7622], ["H", "4e", 0.1296, 0.034, 0.6041], ["H", "4e", 0.174, 0.1712, 0.7265], ["H", "4e", 0.1963, 0.5595, 0.347], ["H", "4e", 0.2733, 0.1425, 0.594], ["H", "4e", 0.3052, 0.0131, 0.3961], ["H", "4e", 0.3986, 0.0945, 0.98], ["O", "4e", 0.0202, 0.1812, 0.356], ["N", "4e", 0.0229, 0.6926, 0.4599], ["I", "4e", 0.4547, 0.6847, 0.1861]], "relaxed_in": "r²SCAN+rVV10", "starting_structure": "a measured one from the Crystallography Open Database"}, "values": {"sites": {"C1": {"Vzz_1e21_V_per_m2": 3.58, "asymmetry": 0.58}, "C2": {"Vzz_1e21_V_per_m2": -2.93, "asymmetry": 0.16}, "C3": {"Vzz_1e21_V_per_m2": 0.83, "asymmetry": 0.34}, "C4": {"Vzz_1e21_V_per_m2": 2.47, "asymmetry": 0.26}, "C5": {"Vzz_1e21_V_per_m2": 2.42, "asymmetry": 0.17}, "C6": {"Vzz_1e21_V_per_m2": 2.81, "asymmetry": 0.15}, "C7": {"Vzz_1e21_V_per_m2": 2.71, "asymmetry": 0.17}, "C8": {"Vzz_1e21_V_per_m2": -2.98, "asymmetry": 0.58}, "H1": {"Vzz_1e21_V_per_m2": 3.04, "asymmetry": 0.23, "isotope": "2H", "quadrupole_coupling_size_MHz": 0.21, "highest_NQR_line_MHz": 0.169}, "H2": {"Vzz_1e21_V_per_m2": 2.97, "asymmetry": 0.06, "isotope": "2H", "quadrupole_coupling_size_MHz": 0.205, "highest_NQR_line_MHz": 0.157}, "H3": {"Vzz_1e21_V_per_m2": 2.76, "asymmetry": 0.04, "isotope": "2H", "quadrupole_coupling_size_MHz": 0.191, "highest_NQR_line_MHz": 0.145}, "H4": {"Vzz_1e21_V_per_m2": 2.76, "asymmetry": 0.05, "isotope": "2H", "quadrupole_coupling_size_MHz": 0.191, "highest_NQR_line_MHz": 0.146}, "H5": {"Vzz_1e21_V_per_m2": 2.83, "asymmetry": 0.08, "isotope": "2H", "quadrupole_coupling_size_MHz": 0.196, "highest_NQR_line_MHz": 0.151}, "H6": {"Vzz_1e21_V_per_m2": 2.79, "asymmetry": 0.02, "isotope": "2H", "quadrupole_coupling_size_MHz": 0.193, "highest_NQR_line_MHz": 0.146}, "H7": {"Vzz_1e21_V_per_m2": 2.9, "asymmetry": 0.07, "isotope": "2H", "quadrupole_coupling_size_MHz": 0.201, "highest_NQR_line_MHz": 0.154}, "H8": {"Vzz_1e21_V_per_m2": 2.83, "asymmetry": 0.07, "isotope": "2H", "quadrupole_coupling_size_MHz": 0.195, "highest_NQR_line_MHz": 0.15}, "O": {"Vzz_1e21_V_per_m2": -15.3, "asymmetry": 0.3, "isotope": "17O", "quadrupole_coupling_size_MHz": 9.45, "highest_NQR_line_MHz": 2.79}, "N": {"Vzz_1e21_V_per_m2": -6.32, "asymmetry": 0.47, "isotope": "14N", "quadrupole_coupling_size_MHz": 3.12, "highest_NQR_line_MHz": 2.71}, "I": {"Vzz_1e21_V_per_m2": 107, "asymmetry": 0.09, "Vzz_axis": "towards a neighbouring C", "isotope": "127I", "quadrupole_coupling_size_MHz": 1783, "highest_NQR_line_MHz": 534}}}, "ground_state": {"method": "r²SCAN+rVV10", "program": "dft", "energy_above_hull_meV_per_atom": 220, "magnetic_order": "none"}, "notes_on_the_results": {"notes": ["Among the atoms of I, Vzz lies along 2 different directions.", "By Löwdin's projections, I's p orbital along the axis of Vzz holds 1.10 electrons, and the two across it 1.95 each on average. These counts move charge from anions to cations, so they compare only between sites with like neighbours, and to about 0.03 electron. In our tests such counts followed large changes of a gradient, but not always those of about 10%."]}, "run_times": {"this_property": ["r²SCAN+rVV10 single point with electric field gradients (76 atoms, 48 k-points): 44 s on 16 vCPUs (Intel Xeon).", "r²SCAN+rVV10 single point (76 atoms, 48 k-points): 73 s on 16 vCPUs (Intel Xeon).", "Together these used 31 vCPU-minutes."]}}